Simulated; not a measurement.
{"formula": "Mg4Ta2O9", "space_group": "P-3c1", "property": "point defect", "of": {"defect": "Cl on O's site", "site": ["O", "12g", 0.0287, 0.3467, 0.9153]}, "method": {"name": "HSE06 supercell at one k-point, with the atoms relaxed from where r²SCAN left them after a search in PBEsol, and corrected for its size, with r²SCAN's changes of energy in a larger supercell of 270 atoms", "program": "VASP 6.6.1, with our DFT code for the band gap and the permittivities, and pydefect 0.10.1 for the correction", "known_error": "Twenty donors' levels were 0.13 eV from measured ones on average, but the eight deeper than 0.1 eV were 0.3 off and the worst 1.2; those tests had no larger supercell and no relaxation in the hybrid."}, "notes": ["Only the nearest neighbours are listed, so longer bonds may be left out. An element's sites are numbered in the order in which the structure lists them.", "The remaining notes are on the crystal's structure and ground state.", "In a wide-gap oxide of Ti, V, Nb, Ta, Mo or W, the gap in r²SCAN is typically 0 to 15% below the measured edge of absorption, by our tests."], "caution": "Some of these results are doubtful; see the notes after them.", "values": {"host_band_gap_eV": 6.04, "stable_charges": [1, 0, -1], "transition_levels": [{"charges": "+1/0", "above_valence_band_eV": 5.0, "below_conduction_band_eV": 1.05}, {"charges": "0/-1", "above_valence_band_eV": 5.31, "below_conduction_band_eV": 0.73}], "capture_of_a_carrier": {"charge_before": 0, "captures": "hole", "zero_phonon_line_eV": 5.0, "relaxation_energy_eV": 1.18, "mean_phonon_energy_meV": 73, "huang_rhys_factor": 16.2, "classical_barrier_to_nonradiative_capture_eV": 3.07, "emission_peak_if_radiative_eV": 3.81, "emission_width_at_300_K_eV": 0.74}}, "structure": {"cell": {"a": 5.156, "c": 14.03}, "sites": [["Mg", "4d", "1/3", "2/3", 0.0162], ["Mg", "4d", "1/3", "2/3", 0.3094], ["Ta", "4c", 0, 0, 0.1426], ["O", "6f", 0.2885, 0, 0.25], ["O", "12g", 0.0287, 0.3467, 0.9153]], "relaxed_in": "r²SCAN", "starting_structure": "a measured one from the Crystallography Open Database"}, "ground_state": {"method": "r²SCAN", "program": "our DFT code", "energy_above_hull_meV_per_atom": 0, "magnetic_order": "none"}, "notes_on_the_results": {"notes": ["Charges from +1 to −1 were calculated, in a supercell of 120 atoms whose images lie 10.3 Å apart. There, at one mean-value k-point, away from Γ, VASP relaxed 26 defect structures with PBEsol, and then, with r²SCAN, the best at each charge that the defect held. A relaxation stops, often at its first step in the second functional, once it is predicted to gain under 4 meV more in the first or 8 meV in the second, and that gain is counted. One that runs out of steps may have up to 50 meV left. The size correction (after Kumagai and Oba) uses a static permittivity of 11.4 to 12.9 by axis. Each of two sites of O had its own search through the charges. The numbers here are for the site O2, on which the defect costs least in r²SCAN, to within 0.05 eV, at a charge of 0.", "VASP then relaxed the perfect cell and three of the defect's structures in HSE06, on the same lattice. The perfect cell's atoms moved by up to 0.01 Å, which gained 0.09 eV, and the defect's structures were given the same moves beforehand. The valence-band top is the perfect cell's highest level, moved by r²SCAN's step from its k-point to the true top. The gap of 6.04 eV is HSE06's by our DFT code on r²SCAN's structure, plus the 0.09 eV by which relaxing widened it at the cell's k-point. These values leave out spin–orbit coupling, which narrows the ground state's gap by 0.06 eV.", "With r²SCAN, VASP also relaxed the states that are stable or nearly so in a larger supercell, of 270 atoms whose images lie 15.5 Å apart, and corrected them likewise. That changed their energies by −0.02 eV at +1, −0.03 eV at 0 and −0.03 eV at −1. HSE06 wasn't run in that cell, and its energies at those charges are given the same changes.", "As the Fermi level rises through the gap, the defect's charge goes from +1 to 0, then −1. (+1/0) lies 5.00 eV above the valence-band top and 1.05 eV below the conduction-band bottom. (0/−1) lies 5.31 eV above the valence-band top and 0.73 eV below the conduction-band bottom.", "Counting from the valence-band top, the study from r²SCAN's energies, in HSE06's gap of 5.95 eV on r²SCAN's structure, has (+1/0) at 4.95 eV; (0/−1) at 5.34 eV.", "At a charge of +1, it has 3 Mg at 2.29 to 2.42 Å and 1 Ta at 2.40 Å, where O had 1 Ta at 1.89 Å and 3 Mg at 2.07 to 2.20 Å. At a charge of 0, with one unpaired electron and 80% of the atoms' spin on two Ta, it has 3 Mg at 2.28 to 2.42 Å and 1 Ta at 2.41 Å, where O had 1 Ta at 1.89 Å and 3 Mg at 2.07 to 2.20 Å. At a charge of −1, it has 3 Mg at 2.28 to 2.43 Å and 1 Ta at 2.41 Å, where O had 1 Ta at 1.89 Å and 3 Mg at 2.07 to 2.20 Å.", "The defect's own relaxation in HSE06 gained 0.01 eV at +1, 0.01 eV at 0 and 0.01 eV at −1.", "At a charge of 0 the defect can capture a hole from the valence-band top, which frees 5.00 eV. The atoms then move, by 2.5 amu^½ Å in mass-weighted distance, and give 1.18 eV to phonons, so the emission peaks at 3.81 eV. Of that relaxation, 0.27 eV is the correction for the cell's size, mostly for the ions' polarisation beyond it. The motion and its forces are only those within the cell. By the forces that set off that motion, the phonons' mean energy is 73 meV, and so the Huang–Rhys factor is 16. That makes the band 0.69 eV wide at half its height in the cold, and 0.74 eV at 300 K. The two states' parabolas cross 3.1 eV up, which is the classical barrier to capture without light. Any error in HSE06's gap passes into these energies. Stiff modes rule the phonons' mean energy, so the Huang–Rhys factor is a lower bound. In our one test, HSE06 put the emission of C in GaN 0.6 eV too low.", "The levels on the other site are only for information, and are from r²SCAN's energies in the first supercell, counted from HSE06's valence-band top. On O1 it costs 0.11 eV more in mid-gap, and has (+1/0) at 4.94 eV.", "In the study in r²SCAN, the last electron at a charge of −1 is bound hardly more deeply, if at all, than one that traps itself in the perfect crystal, which gains 0.65 eV with its self-interaction avoided. So it may belong or pass to the host, and that charge may not be stable. In such a compound of Ta, HSE06's gap may be too wide as well as too narrow, and the levels' depths err with it."]}, "run_times": {"this_property": ["Our DFT code, HSE06 single point with band energies (30 atoms, 36 k-points, bands at 3 k-points): 1.7 min on 16 vCPUs (AMD EPYC).", "Our DFT code, r²SCAN single point with band energies (30 atoms, 72 k-points, bands at 4 k-points): 19 s on 4 vCPUs (Intel Xeon 6975P-C).", "Our DFT code, r²SCAN DFPT Γ-point phonons, permittivity and Born charges with their ground state (30 atoms, 36 k-points, further k-points of its own for the field's response): 61 s on 16 vCPUs (AMD EPYC).", "pydefect, finite-size charge corrections, 34 runs: 2 to 5 s each on 4 vCPUs (AMD EPYC), summing to 87 s.", "Its runs, timed or not, include those on the perfect crystal, and the semilocal search for the defect's structures."]}}